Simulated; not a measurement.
{"formula": "Sc2S3", "space_group": "Pnma", "property": "lattice thermal conductivity", "of": {"temperature_K": 600}, "method": {"name": "the phonons' Boltzmann equation with three-phonon, four-phonon and isotope scattering, and wave-like tunnelling between branches, on forces from r²SCAN", "program": "The DFT code, phono3py 4.13 and FourPhonon 1.3, with our own scripts for the force constants", "known_error": "In our test of r²SCAN near 300 K on 7 crystals with such strongly damped phonons, it was typically a factor of 1.4 from the measured value, and mostly too low."}, "notes": ["The conductivity is a mean over directions, for the perfect lattice as it is at 0 K, whether or not that survives to this temperature.", "The force constants were fitted to the forces in 70 randomly displaced supercells, with Born charges found by perturbation theory with r²SCAN.", "The strongest bonds set the cubic forces' share, which says little of a loosely held atom.", "The carriers' medians are weighted by the heat that each mode carries, and that of the free path needn't be the product of the other two. These medians follow whichever modes still carry the heat, so more scattering can raise them.", "Branches are counted from the lowest at each wavevector.", "The phonons' mesh has 315 wavevectors, and a listed mode's share of the heat is that of all its equivalent wavevectors together. The modes nearest Γ also stand for the longer waves that the mesh misses, so their shares, and those of the lowest frequencies, depend on the mesh.", "Tunnelling between branches is in the conductivity, and is left out of the shares of the heat and of the medians.", "An element's sites are numbered in the order in which the structure lists them.", "Wavevectors q are in the reciprocal axes of the conventional cell.", "The remaining notes are on the crystal's structure and ground state.", "The gap in r²SCAN is typically 20 to 30% too narrow, by our tests."], "caution": "Some of these results are doubtful; see the notes after them.", "values": {"conductivity_W_per_m_K": 1.4, "conductivity_by_axis_W_per_m_K": {"a": 1.7, "b": 1.2, "c": 1.3}, "isotopically_pure_conductivity_W_per_m_K": 1.4, "conductivity_in_100_nm_grains_W_per_m_K": 1.3, "conductivity_by_axis_within_one_100_nm_grain_W_per_m_K": {"a": 1.6, "b": 1.2, "c": 1.2}, "frequency_below_which_heat_is_carried_in_100_nm_grains_cm-1": {"50%": 80, "90%": 318}, "percent_of_heat_by_the_lowest_three_branches_in_100_nm_grains": 44, "lattice_thermal_diffusivity_mm2_per_s": 0.71, "isochoric_heat_capacity_MJ_per_m3_K": 2.03, "heat_carriers": {"median_free_path_nm": 3.4, "median_speed_km_per_s": 2.9, "median_lifetime_ps": 1.2, "percent_of_heat_capacity_that_carries_half_the_heat": 1.0}, "frequency_below_which_heat_is_carried_cm-1": {"50%": 70, "90%": 303}, "percent_of_heat_by_frequency_cm-1": {"0 to 50": 32, "50 to 100": 33, "100 to 150": 10, "150 to 200": 7, "200 to 250": 4, "250 to 300": 4, "300 to 350": 4, "350 to 400": 5, "over 400": 1}, "percent_of_heat_by_branch": {"1": 14, "2": 17, "3": 16, "4": 13, "5": 3, "6": 2, "7 to 60": 35}, "modes_that_carry_the_most_heat": [{"branch": 4, "at": "q = (1/7, 0, 0)", "equivalent_wavevectors": 2, "frequency_cm-1": 56, "speed_km_per_s": 7.8, "lifetime_ps": 5.3, "percent_of_heat": 5.2}, {"branch": 3, "at": "q = (0, 0, 1/9)", "equivalent_wavevectors": 2, "frequency_cm-1": 38, "speed_km_per_s": 6.3, "lifetime_ps": 8.5, "percent_of_heat": 4.3}, {"branch": 2, "at": "q = (1/7, 0, 1/9)", "equivalent_wavevectors": 4, "frequency_cm-1": 36, "speed_km_per_s": 3.8, "lifetime_ps": 11, "percent_of_heat": 4.1}, {"branch": 4, "at": "q = (1/7, 0, 1/9)", "equivalent_wavevectors": 4, "frequency_cm-1": 67, "speed_km_per_s": 7.0, "lifetime_ps": 2.5, "percent_of_heat": 3.2}, {"branch": 1, "at": "q = (1/7, 0, 0)", "equivalent_wavevectors": 2, "frequency_cm-1": 26, "speed_km_per_s": 3.5, "lifetime_ps": 12, "percent_of_heat": 2.3}, {"branch": 2, "at": "q = (0, 1/5, 0)", "equivalent_wavevectors": 2, "frequency_cm-1": 26, "speed_km_per_s": 3.7, "lifetime_ps": 10, "percent_of_heat": 2.1}, {"branch": 3, "at": "q = (0, 1/5, 1/9)", "equivalent_wavevectors": 4, "frequency_cm-1": 53, "speed_km_per_s": 5.3, "lifetime_ps": 2.7, "percent_of_heat": 1.9}, {"branch": 1, "at": "q = (0, 1/5, 0)", "equivalent_wavevectors": 2, "frequency_cm-1": 21, "speed_km_per_s": 3.0, "lifetime_ps": 13, "percent_of_heat": 1.9}], "heat_capacity_weighted_anharmonic_linewidth_percent_of_frequency": 7.4, "cubic_forces_at_classical_thermal_displacements_percent_of_harmonic": 24, "four_phonon_percent_of_heat_carrying_phonons_scattering": 14, "tunnelling_percent_of_conductivity": 43}, "structure": {"cell": {"a": 6.731, "b": 9.556, "c": 6.188}, "sites": [["Sc", "4a", 0, 0, 0], ["Sc", "4c", 0.102, 0.25, 0.4535], ["S", "4c", 0.4383, 0.25, 0.6613], ["S", "8d", 0.182, 0.5839, 0.6751]], "relaxed_in": "r²SCAN", "starting_structure": "a calculated one from the Materials Project"}, "ground_state": {"method": "r²SCAN", "program": "dft", "energy_above_hull_meV_per_atom": 93, "magnetic_order": "none"}, "notes_on_the_results": {"notes": ["The conductivity would be 11% higher without four-phonon scattering, and unchanged in the relaxation-time approximation.", "Our own correction for the longest sound waves, which phono3py's mesh samples poorly, gives 8% of the conductivity.", "The grains' walls are taken to scatter every phonon. The conductivity in grains includes 0.61 W/(m K) of tunnelling, which was calculated again with the walls' scattering added to the modes' widths. The values by axis within one grain include tunnelling.", "Tunnelling isn't calculated again for the mean values without four-phonon scattering and with one isotope of each element, but is held at 0.61 W/(m K).", "By the fitted force constants, the lowest optical mode at Γ is 52 cm⁻¹, with 60% of its kinetic energy on S (56% on S2) and 40% on Sc (22% on Sc2 and 18% on Sc1); and the lowest mode of the waves that double the cell, at q = (1/2, 0, 1/2), is 45 cm⁻¹, moving the atoms mostly along b, with 52% of its kinetic energy on S (50% on S2) and 48% on Sc (36% on Sc2 and 11% on Sc1). A mode can be low because its atoms are heavy, so these shares needn't show which atom is held most loosely.", "At 600 K its phonons are strongly damped. Heat then also shifts their frequencies, which is left out, and can change the value by a third or more.", "A separate calculation of its harmonic spectrum, by frozen waves, found no imaginary mode at its own wavevectors.", "The remaining notes are on the crystal's structure and ground state.", "The crystal lies 93 meV per atom above another structure of this formula, one from the Materials Project in space group Fddd."]}, "run_times": {"this_property": ["Drawing of randomly displaced supercells: 2 s on 4 vCPUs (AMD EPYC).", "r²SCAN single point, 74 runs: from 8 s (80 atoms, 4 k-points) to 90 s (100 atoms, 12 k-points) on 16 vCPUs, summing to 34 min.", "r²SCAN DFPT permittivity and Born charges with their ground state (20 atoms, 36 k-points, further k-points of its own for the field's response): 65 s on 16 vCPUs (Intel Xeon).", "phono3py and FourPhonon, phonon Boltzmann transport with three-phonon scattering and randomly sampled four-phonon processes, after a fit of force constants to given forces (20 atoms, 315 three-phonon q-points): 5.0 min on 16 vCPUs (AMD EPYC).", "Together these used 11 vCPU-hours."]}}